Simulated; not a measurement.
{"title": "an adsorbed ReCl₂ taking Cl from the terrace, and leaving as ReCl₃, on Re(0001) with 6 Cl on the cell's terrace", "sort": "a metal adatom's uptake of a ligand, and its desorption", "process": "chemical etching, by neutral molecules or atoms in a vacuum, with no ions, light or solvent", "equation": "*ReCl₂ + *Cl → ReCl₃(g)", "notation": "A star marks an atom or group that is bound to the metal, and (g) one molecule in the gas. The adatom is written with every ligand that touches it, whether or not that also touches the terrace.", "surface": "Re(0001), with one Re adatom as *ReCl₂, and 6 further Cl on the terrace in each cell (5.7 per nm²). A learned potential relaxed 240 arrangements, and DFT 3 of the lowest that have just those ligands on the adatom, a further Cl near it and a whole terrace. The lowest that kept those ligands and the terrace in DFT began the search for paths. But the energies count from a form that r²SCAN+rVV10 puts about 0.26 eV lower. It came from a later check, which compared the minima that DFT had already met with any new ones that a learned potential proposed and DFT relaxed, with the further Cl at any distance. Another may be lower still.", "series": [{"series": "A metal's adatom takes a ligand from the terrace and desorbs (the element that it takes: Cl; the atoms of that element that it already has: 2; its other ligands, which are O atoms: 0; the atoms of that element on the cell's terrace: 6)", "what_changes": "the metal and its face", "here": "Re on Re(0001)"}, {"series": "A metal's adatom takes a ligand from the terrace and desorbs (the metal and its face: Re on Re(0001); the element that it takes: Cl; its other ligands, which are O atoms: 0; the atoms of that element on the cell's terrace: 6)", "what_changes": "the atoms of that element that it already has", "here": 2}, {"series": "A metal's adatom takes a ligand from the terrace and desorbs (the metal and its face: Re on Re(0001); the element that it takes: Cl; the atoms of that element that it already has: 2; its other ligands, which are O atoms: 0)", "what_changes": "the atoms of that element on the cell's terrace", "here": 6}], "method": {"slab": "The slab was cut from the bulk crystal, with 4 atomic layers. The lowest 2 are held at the bulk's places. For this record DFT relaxed all but the 32 held atoms of the slab's 73 (Re₆₅Cl₈), in a periodic cell of 11.01 by 11.01 Å at 120° (1.05 nm²) that is 22.5 Å high.", "dft": "Plane-wave PAW DFT, with a cutoff of 510 eV (around which the plane waves fade out), a 3×3 mesh of k-points centred on Γ, Gaussian smearing of 0.2 eV and a dipole correction. Each gas is one molecule in a box, at the same cutoff. Structures were converged on r²SCAN+rVV10's own forces, to 0.03 eV/Å unless a doubt says otherwise, by our optimiser, in which a learned potential only chooses the next point. Each energy is then a single point with a search for lower electronic states, magnetic ones included. The values in rev-vdW-DF2 and RPBE are such single points on r²SCAN+rVV10's structures, and not those methods' own minima or saddles. RPBE has no dispersion term, so can put a state that dispersion binds, as it does a large adsorbed molecule, far too high.", "search": "Paths were searched with the potential PET-MAD (PET-MAD-S 1.6, learned from r²SCAN without spin), with D3(BJ) added. From 8 choices of reacting atoms it relaxed 432 poses with the bonds half made, tried to climb from 28 of them to saddles, and drove the bonds from 40 other starts, and found 49 paths, repeats included. The choices were of these sorts: with Cl pulled along the terrace; with Cl pulled off the terrace. 6 of the lowest paths were then tried in DFT. Each saddle has a negative curvature in DFT, and was followed down on both sides. A lower path, or another reaction altogether, may exist. Beside those counts, a second search from 61 new starts, with another learned potential, offered DFT two further paths. DFT's choice at that stage came from it. A further search with the first potential set a terrace's Cl down all around the group, and pulled it in from 8 places where it came to rest. That gave no path, or none that looked clearly better, for DFT to follow. The path from those searches leaves out a move of over 1 Å on the terrace. So a learned potential tried 246 hops, turns and uptakes, in search of a whole route, with any minima that the terrace's symmetry or an exchange of like atoms relates taken as one. DFT sized 2 routes, by a few steps of relaxation at new minima, and across the proposed modes of new saddles. DFT tried and failed to follow 1 route to a sound product. The record gives the best that DFT then followed, with each saddle converged and followed down on both sides. Not every saddle's vibrations were calculated, and at those without, only a few directions were tested for a second negative curvature.", "zero_point_terms": "They are harmonic, from the vibrations of 8 atoms at and around the reacting bonds, with all the others held.", "warnings": "The optimiser's points go through the program's interface for dynamics, which can warn of a trajectory's energy whenever the search jumps to an unrelated structure. A real change of electronic state at a given structure shows against its single point, and is then listed as a doubt."}, "known_errors": ["This sort of step hasn't been checked against measurements. In a related check of 14 measured bonds of H, O, Cl and I atoms to metals, r²SCAN+rVV10 overbound by a mean 12% (28% in the four with a halogen), where RPBE erred by 5%.", "In 25 such steps whose site and path were searched again, from other seeds and harder, the barrier moved by a mean 0.09 eV (16%). It fell by 0.1 to 0.2 eV in four, and rose by 0.1 to 0.5 eV in six. ", "Energies are electronic ones, extrapolated to no smearing, with no zero-point, thermal or entropy terms and no spin–orbit coupling. They hold for this slab and coverage, and the slab's size wasn't varied for this case.", "The adatom stands for one that a step edge, an ion or earlier etching has supplied, and the cost of making it isn't included. Real metals often etch through a thicker reacted layer, or as dimers and trimers, which weren't calculated."], "doubts": ["The leaving molecule has an open shell, for which semilocal DFT without spin–orbit coupling is less sure. That bears only on the energies to the gas."], "reacting_bonds": {"mechanism_searched": "The adatom binds one more Cl, which may also stay bound to the terrace. The path ends at the adsorbed ReCl₃, if that has a minimum, and the desorption is then given only as an energy.", "bonds_to_form": ["Re65–Cl70"], "bonds_free_to_break_or_stay": ["Re52–Cl70", "Re63–Cl70", "Re64–Cl70"]}, "outcome": "Three saddles were found on the path. The step's largest rise is from the surface before the step to the products apart. At the path's end the new ligand is on 2 terrace atoms.", "values": [{"quantity": "barrier", "definition": "The energy of saddle 3 less that of the surface before the step. It's the path's largest rise from a minimum to a later saddle.", "eV": {"r²SCAN+rVV10": 1.01, "rev-vdW-DF2": 0.74, "RPBE": 0.63}, "agreement": "The slab's 2 methods with dispersion span 0.27 eV, or 27% of r²SCAN+rVV10's value.", "zero_point_term_to_add_eV": {"r²SCAN+rVV10": -0.02}}, {"quantity": "reverse barrier", "definition": "The energy of saddle 3 less that of the path's end. It's the largest such rise on the way back from the path's end, from a minimum that has the new bond, and before any clearly lower one that lacks it.", "eV": {"r²SCAN+rVV10": 0.04, "rev-vdW-DF2": 0.02, "RPBE": 0.01}, "agreement": "The slab's 2 methods with dispersion span 0.02 eV.", "zero_point_term_to_add_eV": {"r²SCAN+rVV10": -0.01}}, {"quantity": "largest rise", "definition": "Each method's own largest rise from one state to a later one, between the reactants and the products, among the states that it calculated. In r²SCAN+rVV10 it's from the surface before the step to the products apart.", "eV": {"r²SCAN+rVV10": 5.89, "rev-vdW-DF2": 5.69, "RPBE": 3.57}, "agreement": "The slab's 2 methods with dispersion span 0.20 eV, or 3% of r²SCAN+rVV10's value.", "zero_point_term_to_add_eV": {"r²SCAN+rVV10": -0.05}}, {"quantity": "reaction energy", "definition": "The energy of the products apart less that of the surface before the step. It's negative where the step releases energy. The surface after is the lowest of 3 relaxed forms.", "eV": {"r²SCAN+rVV10": 5.89, "rev-vdW-DF2": 5.69, "RPBE": 3.57}, "agreement": "The slab's 2 methods with dispersion agree on the sign, and span 0.20 eV, or 3% of r²SCAN+rVV10's value. RPBE, without dispersion, has the same sign as r²SCAN+rVV10.", "zero_point_term_to_add_eV": {"r²SCAN+rVV10": -0.05}}, {"quantity": "reaction energy before anything leaves", "definition": "The energy of the path's end less that of the surface before the step. The path's end may not be the adsorbed product's lowest form.", "eV": {"r²SCAN+rVV10": 0.97, "rev-vdW-DF2": 0.72, "RPBE": 0.62}, "agreement": "The slab's 2 methods with dispersion agree on the sign, and span 0.25 eV, or 26% of r²SCAN+rVV10's value. RPBE, without dispersion, has the same sign as r²SCAN+rVV10.", "zero_point_term_to_add_eV": {"r²SCAN+rVV10": -0.02}}, {"quantity": "desorption energy of what leaves", "definition": "The energy of the products apart less that of the path's end. It includes the surface's relaxation afterwards, and no barrier to it was searched for. The path's end may not be the adsorbed product's lowest form.", "eV": {"r²SCAN+rVV10": 4.92, "rev-vdW-DF2": 4.98, "RPBE": 2.95}, "agreement": "The slab's 2 methods with dispersion agree on the sign, and span 0.06 eV, or 1% of r²SCAN+rVV10's value. RPBE, without dispersion, has the same sign as r²SCAN+rVV10.", "zero_point_term_to_add_eV": {"r²SCAN+rVV10": -0.03}}, {"quantity": "reaction energy to the lowest adsorbed product found", "definition": "The energy of the lowest adsorbed product found, less that of the surface before the step. It came from a later check, which compared the minima that DFT had already met with any new ones that a learned potential proposed and DFT relaxed. No path to it is given. In it the adatom is on 3 terrace atoms, and has Cl at 2.36 Å (on 1 terrace atom), Cl at 2.37 Å (clear of the terrace) and Cl at 2.37 Å (on 1 terrace atom).", "eV": {"r²SCAN+rVV10": 0.56, "rev-vdW-DF2": 0.4, "RPBE": 0.29}, "agreement": "The slab's 2 methods with dispersion agree on the sign, and span 0.16 eV, or 29% of r²SCAN+rVV10's value. RPBE, without dispersion, has the same sign as r²SCAN+rVV10."}, {"quantity": "desorption energy from the lowest adsorbed product found", "definition": "The energy of the products apart less that of this adsorbed product. No barrier to it was searched for.", "eV": {"r²SCAN+rVV10": 5.34, "rev-vdW-DF2": 5.29, "RPBE": 3.28}, "agreement": "The slab's 2 methods with dispersion agree on the sign, and span 0.05 eV, or 1% of r²SCAN+rVV10's value. RPBE, without dispersion, has the same sign as r²SCAN+rVV10."}], "rate_constants": {"about": "log₁₀ of rates in s⁻¹ over one saddle at one site, by harmonic transition-state theory. Each takes its method's energies, and r²SCAN+rVV10's quantum vibrations of the atoms that the zero-point terms cover, with those under 50 cm⁻¹ raised to that. The spread is that of the methods with dispersion. It isn't the whole error, since tunnelling, other paths, anharmonic motion and the other atoms' entropy are left out. None is given where a barrier is too low for the theory, or from a molecule that the method binds by under 3kT. They haven't been checked against measurements, and aren't rates of growth or etching.", "tables": [{"of": "From the surface before the step over saddle 3. The products lie above this saddle, so the whole step can be far slower.", "rates": [{"celsius": 25, "log10_per_second": {"r²SCAN+rVV10": -3.8, "rev-vdW-DF2": 0.9, "RPBE": 2.6}, "spread_in_decades": 4.7}, {"celsius": 250, "log10_per_second": {"r²SCAN+rVV10": 3.5, "rev-vdW-DF2": 6.2, "RPBE": 7.2}, "spread_in_decades": 2.7}, {"celsius": 600, "log10_per_second": {"r²SCAN+rVV10": 7.4, "rev-vdW-DF2": 9.0, "RPBE": 9.6}, "spread_in_decades": 1.6}]}]}, "notes": ["Where two minima follow each other on the path, the saddle between them wasn't located. They can differ in conformation or in bonding.", "In the surface after the step the other adsorbed Cl atoms are in the lowest arrangement that was relaxed for this record, so the energies to the gas include their rearranging."], "states": {"about": "All of these are r²SCAN+rVV10's, unless a key names another method. An atom's number is its place in the cell, and a bonded neighbour is any atom within about 1.3 times the sum of the covalent radii, which at a saddle can be a mere contact. Energies count from the surface before the step, with any arriving gas far away. An imaginary wavenumber is from DFT's curvature along a direction that the optimiser's model gave, so its size is a lower limit. Atoms' moments are Hirshfeld's. Where a molecule has no bound empty level, its LUMO is a state of its box. A d band's centre is taken from 10 eV below the Fermi level to 5 eV above. The dipole is the whole cell's, and is positive where its positive end is on top.", "in_order": [{"state": "the surface before the step", "is": "a minimum", "energy_eV": 0.0, "lengths_Å": {"Re65–Cl70": 3.99, "Re52–Cl70": 2.51, "Re63–Cl70": 2.41, "Re64–Cl70": 3.63}, "bonded_neighbours_Å": {"Re52": "Cl70 2.51, Cl72 2.55, 9 Re at 2.66 to 2.94", "Re63": "Cl70 2.41, 10 Re at 2.60 to 3.25", "Re64": "Cl71 2.54, 9 Re at 2.57 to 2.79", "Re65": "Cl66 2.26, Cl67 2.27, Re59 2.38, Re58 2.38, Re54 2.88, Re63 3.25", "Cl70": "Re63 2.41, Re51 2.51, Re52 2.51"}, "bader_charges_e": {"Re52": 0.2, "Re63": 0.18, "Re64": 0.15, "Re65": 0.59, "Cl70": -0.51}, "work_function_eV": 4.87, "d_band_centres_from_the_fermi_level_eV": {"Re52": -1.08, "Re63": -1.14, "Re64": -1.02, "Re65": -1.18}, "dipole_e_Å": 0.24}, {"state": "the path's start", "is": "a minimum", "energy_eV": 0.0, "lengths_Å": {"Re65–Cl70": 3.99, "Re52–Cl70": 2.51, "Re63–Cl70": 2.41, "Re64–Cl70": 3.63}}, {"state": "saddle 1", "is": "a saddle", "energy_eV": 0.96, "lengths_Å": {"Re65–Cl70": 3.72, "Re52–Cl70": 2.45, "Re63–Cl70": 2.52, "Re64–Cl70": 2.6}, "angles_deg": {"Re52–Cl70–Re65": 124, "Re63–Cl70–Re65": 59, "Re64–Cl70–Re65": 85}, "imaginary_wavenumber_per_cm": 88, "bonded_neighbours_Å": {"Re52": "Cl70 2.45, Cl72 2.55, 9 Re at 2.67 to 2.87", "Re63": "Cl70 2.52, 10 Re at 2.66 to 3.24", "Re64": "9 Re at 2.57 to 2.80, Cl70 2.60", "Re65": "Cl67 2.27, Cl66 2.28, Re58 2.36, Re59 2.39, Re54 2.81, Re63 3.24", "Cl70": "Re52 2.45, Re63 2.52, Re64 2.60"}, "bader_charges_e": {"Re52": 0.23, "Re63": 0.14, "Re64": 0.17, "Re65": 0.6, "Cl70": -0.51}, "work_function_eV": 5.26, "dipole_e_Å": 0.0, "other_bonds_since_the_reactants": "Re50–Cl69 formed, and Re51–Cl70, Re56–Cl69, Re61–Cl71 and Re64–Cl71 parted"}, {"state": "intermediate 1", "is": "a minimum", "energy_eV": 0.89, "lengths_Å": {"Re65–Cl70": 3.72, "Re52–Cl70": 2.46, "Re63–Cl70": 2.55, "Re64–Cl70": 2.56}, "other_bonds_since_the_reactants": "Re50–Cl69 formed, and Re51–Cl70, Re56–Cl69, Re61–Cl71 and Re64–Cl71 parted"}, {"state": "saddle 2", "is": "a saddle", "energy_eV": 0.89, "lengths_Å": {"Re65–Cl70": 3.71, "Re52–Cl70": 2.46, "Re63–Cl70": 2.54, "Re64–Cl70": 2.56}, "angles_deg": {"Re52–Cl70–Re65": 123, "Re63–Cl70–Re65": 59, "Re64–Cl70–Re65": 85}, "imaginary_wavenumber_per_cm": 42, "bonded_neighbours_Å": {"Re52": "Cl70 2.46, Cl72 2.54, 9 Re at 2.67 to 2.87", "Re63": "Cl70 2.54, 10 Re at 2.65 to 3.25", "Re64": "Cl70 2.56, 9 Re at 2.58 to 2.79", "Re65": "Cl67 2.27, Cl66 2.29, Re58 2.37, Re59 2.39, Re54 2.81, Re63 3.25", "Cl70": "Re52 2.46, Re63 2.54, Re64 2.56"}, "bader_charges_e": {"Re52": 0.23, "Re63": 0.14, "Re64": 0.16, "Re65": 0.6, "Cl70": -0.51}, "work_function_eV": 5.3, "dipole_e_Å": -0.02, "other_bonds_since_the_reactants": "Re50–Cl69 formed, and Re51–Cl70, Re56–Cl69, Re61–Cl71 and Re64–Cl71 parted"}, {"state": "intermediate 2", "is": "a minimum", "energy_eV": 0.55, "lengths_Å": {"Re65–Cl70": 3.75, "Re52–Cl70": 2.46, "Re63–Cl70": 2.6, "Re64–Cl70": 2.55}, "bonded_neighbours_Å": {"Re52": "Cl70 2.46, Cl72 2.54, 9 Re at 2.66 to 2.91", "Re63": "Cl70 2.60, 10 Re at 2.62 to 3.28", "Re64": "Cl70 2.55, 9 Re at 2.60 to 2.78", "Re65": "Cl67 2.27, Cl66 2.28, Re58 2.37, Re59 2.39, Re54 2.85, Re63 3.28", "Cl70": "Re52 2.46, Re64 2.55, Re63 2.60"}, "bader_charges_e": {"Re52": 0.24, "Re63": 0.15, "Re64": 0.16, "Re65": 0.59, "Cl70": -0.52}, "work_function_eV": 5.01, "dipole_e_Å": 0.15, "other_bonds_since_the_reactants": "Re50–Cl69, Re55–Cl71, Re56–Cl71 and Re62–Cl69 formed, and Re51–Cl70, Re55–Cl69, Re56–Cl69, Re61–Cl71 and Re64–Cl71 parted"}, {"state": "intermediate 3", "is": "a minimum", "energy_eV": 0.74, "lengths_Å": {"Re65–Cl70": 3.71, "Re52–Cl70": 2.48, "Re63–Cl70": 2.53, "Re64–Cl70": 2.56}, "other_bonds_since_the_reactants": "Re50–Cl69 and Re56–Cl71 formed, and Re51–Cl70, Re56–Cl69, Re61–Cl71 and Re64–Cl71 parted"}, {"state": "saddle 3", "is": "a saddle", "energy_eV": 1.01, "lengths_Å": {"Re65–Cl70": 2.9, "Re52–Cl70": 3.22, "Re63–Cl70": 2.48, "Re64–Cl70": 2.54}, "angles_deg": {"Re52–Cl70–Re65": 126, "Re63–Cl70–Re65": 71, "Re64–Cl70–Re65": 102}, "imaginary_wavenumber_per_cm": 74, "bonded_neighbours_Å": {"Re52": "Cl72 2.50, 9 Re at 2.57 to 2.84", "Re63": "Cl70 2.48, 10 Re at 2.68 to 3.13", "Re64": "Cl70 2.54, 9 Re at 2.60 to 2.80", "Re65": "Cl66 2.29, Cl67 2.31, Cl70 2.90, Re58 2.37, Re59 2.43, Re54 2.92, Re63 3.13", "Cl70": "Re63 2.48, Re64 2.54, Re65 2.90"}, "bader_charges_e": {"Re52": 0.17, "Re63": 0.13, "Re64": 0.15, "Re65": 0.65, "Cl70": -0.52}, "work_function_eV": 5.34, "dipole_e_Å": -0.04, "other_bonds_since_the_reactants": "Re50–Cl69 and Re56–Cl71 formed, and Re51–Cl70, Re56–Cl69, Re61–Cl71 and Re64–Cl71 parted"}, {"state": "the path's end", "is": "a minimum", "energy_eV": 0.97, "lengths_Å": {"Re65–Cl70": 2.56, "Re52–Cl70": 3.47, "Re63–Cl70": 2.48, "Re64–Cl70": 2.65}, "bonded_neighbours_Å": {"Re52": "Cl72 2.48, 9 Re at 2.57 to 2.83", "Re63": "Cl70 2.48, 10 Re at 2.67 to 3.19", "Re64": "9 Re at 2.60 to 2.80, Cl70 2.65", "Re65": "Cl66 2.29, Cl67 2.33, Cl70 2.56, Re58 2.40, Re59 2.46, Re54 2.90, Re63 3.19", "Cl70": "Re63 2.48, Re65 2.56, Re64 2.65"}, "bader_charges_e": {"Re52": 0.15, "Re63": 0.12, "Re64": 0.1, "Re65": 0.69, "Cl70": -0.51}, "work_function_eV": 5.34, "dipole_e_Å": -0.04, "other_bonds_since_the_reactants": "Re50–Cl69 and Re56–Cl71 formed, and Re51–Cl70, Re56–Cl69, Re61–Cl71 and Re64–Cl71 parted"}, {"state": "the surface after the step", "is": "a minimum", "bonded_neighbours_Å": {"Re52": "Cl71 2.57, 9 Re at 2.63 to 2.75", "Re63": "Cl68 2.46, 9 Re at 2.59 to 2.84", "Re64": "Cl72 2.49, 9 Re at 2.63 to 2.87"}, "bader_charges_e": {"Re52": 0.1, "Re63": 0.12, "Re64": 0.09}, "work_function_eV": 4.67, "dipole_e_Å": 0.37}, {"state": "the leaving gas", "is": "a molecule of ReCl₃", "lengths_Å": {"Re65–Cl70": 2.24}, "bonded_neighbours_Å": {"Re65": "Cl67 2.24, Cl70 2.24, Cl66 2.24", "Cl70": "Re65 2.24"}, "bader_charges_e": {"Re65": 1.43, "Cl70": -0.46}, "moments_muB": {"molecule": 4.0, "Re65": 3.31, "Cl66": 0.25, "Cl70": 0.25, "Cl67": 0.18}, "homo_lumo_gap_eV": {"r²SCAN+rVV10": 1.49}}]}, "structures": {"about": "Positions in Å of the reacting groups and the atoms that hold them, with the vacuum along +z. The minima and saddles are r²SCAN+rVV10's. The slab is periodic in its plane, so two bonded atoms may be printed a cell apart.", "the path's start": "Re51 9.62 5.45 12.73; Re52 8.16 7.99 12.73; Re54 2.73 3.16 12.66; Re58 5.54 3.12 12.69; Re59 4.09 5.62 12.69; Re63 6.81 5.52 12.57; Re64 5.51 7.94 12.57; Re65 4.59 4.24 14.56; Cl66 2.74 3.17 15.31; Cl67 5.78 4.91 16.38; Cl70 8.05 6.24 14.52", "saddle 1": "Re51 9.66 5.53 12.59; Re52 8.19 7.92 12.72; Re54 2.77 3.13 12.69; Re58 5.54 3.11 12.66; Re59 4.04 5.63 12.69; Re63 6.90 5.55 12.69; Re64 5.53 7.94 12.54; Re65 4.60 4.21 14.53; Cl66 2.78 3.06 15.29; Cl67 5.80 4.67 16.40; Cl70 6.86 7.16 14.63", "saddle 2": "Re51 9.65 5.52 12.59; Re52 8.18 7.92 12.72; Re54 2.77 3.13 12.69; Re58 5.53 3.11 12.66; Re59 4.05 5.64 12.70; Re63 6.89 5.56 12.68; Re64 5.51 7.94 12.55; Re65 4.59 4.21 14.54; Cl66 2.77 3.06 15.29; Cl67 5.81 4.66 16.40; Cl70 6.81 7.20 14.63", "saddle 3": "Re51 9.64 5.53 12.60; Re52 8.25 7.94 12.56; Re54 2.78 3.14 12.70; Re58 5.53 3.11 12.66; Re59 4.04 5.66 12.66; Re63 6.90 5.57 12.70; Re64 5.53 7.95 12.58; Re65 4.72 4.29 14.55; Cl66 2.89 3.10 15.25; Cl67 5.89 4.12 16.54; Cl70 6.19 6.79 14.74", "the path's end": "Re51 9.63 5.52 12.60; Re52 8.25 7.94 12.56; Re54 2.78 3.14 12.71; Re58 5.53 3.12 12.67; Re59 4.04 5.68 12.63; Re63 6.92 5.55 12.68; Re64 5.52 7.94 12.58; Re65 4.68 4.30 14.57; Cl66 2.91 3.02 15.25; Cl67 5.81 3.96 16.58; Cl70 5.99 6.50 14.76"}, "run_times": ["search for an adatom's site with the learned potential PET-MAD and D3(BJ), 2 runs (73 atoms): 640 to 893 s each on 16 vCPUs (AMD EPYC).", "r²SCAN+rVV10 relaxation, with the learned potential PET-MAD choosing the steps, 16 runs (69 to 73 atoms): 169 to 1,319 s each on 16 vCPUs (AMD EPYC, AMD EPYC 9755, Intel Xeon).", "r²SCAN+rVV10 single point, with a search for lower electronic states, 27 runs (69 to 73 atoms): 456 to 1,633 s each on 16 vCPUs (AMD EPYC, AMD EPYC 9755, AMD EPYC 9845, Intel Xeon, Intel Xeon 6975P-C, Intel Xeon Platinum 8488C).", "r²SCAN+rVV10 relaxations of a molecule in the DFT code, from several shapes and spins (4 atoms): 2,281 s on 8 vCPUs (Intel Xeon).", "starts for a second search with the learned potential PET-MAD and D3(BJ), 2 runs (73 atoms): 246 to 410 s each on 8 vCPUs (AMD EPYC).", "searches for saddles and their ends with a learned potential, and not DFT, 7 runs (73 atoms): 36 to 88 s each on one shared H100.", "single points on a second search's paths with the learned potential PET-MAD and D3(BJ), 2 runs (73 atoms): 83 to 91 s each on 4 vCPUs (AMD EPYC).", "search for the step's paths with the learned potential PET-MAD and D3(BJ), 2 runs (73 atoms): 903 to 1,770 s each on 16 vCPUs (AMD EPYC).", "r²SCAN+rVV10 search for saddles and their ends in the DFT code, with the learned potential PET-MAD choosing the steps, 3 runs (73 atoms): 5,323 to 11,458 s each on 16 vCPUs (AMD EPYC, AMD EPYC 9755).", "relaxations with the learned potential PET-MAD and D3(BJ) (69 atoms): 470 s on 8 vCPUs (AMD EPYC).", "r²SCAN+rVV10 relaxation of a molecule in the DFT code, with the learned potential PET-MAD choosing the steps, 2 runs (4 atoms): 240 to 270 s each on 8 vCPUs (Intel Xeon).", "r²SCAN+rVV10 single point of a molecule in the DFT code, with a search for lower electronic states, 2 runs (4 atoms): 112 to 240 s each on 8 vCPUs (Intel Xeon).", "rev-vdW-DF2 single point of a molecule in the DFT code, with a search for lower electronic states (4 atoms): 66 s on 8 vCPUs (Intel Xeon).", "RPBE single point of a molecule in the DFT code, with a search for lower electronic states (4 atoms): 45 s on 8 vCPUs (Intel Xeon).", "rev-vdW-DF2 single point, with a search for lower electronic states, 3 runs (73 atoms): 492 to 620 s each on 16 vCPUs (AMD EPYC 9755).", "RPBE single point, with a search for lower electronic states, 3 runs (73 atoms): 470 to 512 s each on 16 vCPUs (AMD EPYC 9755).", "rev-vdW-DF2 single points on 3 structures in the DFT code, with a search for lower electronic states (73 atoms): 2,028 s on 16 vCPUs (AMD EPYC 9755).", "RPBE single points on 3 structures in the DFT code, with a search for lower electronic states (73 atoms): 1,324 s on 16 vCPUs (Intel Xeon).", "r²SCAN+rVV10 force constants by finite differences in the DFT code, 8 runs (69 to 73 atoms): 775 to 2,476 s each on 16 vCPUs (AMD EPYC, AMD EPYC 9755, Intel Xeon, Intel Xeon 6975P-C).", "r²SCAN+rVV10 force constants by finite differences in the DFT code (4 atoms): 417 s on 8 vCPUs (Intel Xeon).", "search for paths from an adatom's other sides with the learned potential PET-MAD and D3(BJ) (73 atoms): 926 s on 16 vCPUs (AMD EPYC).", "relaxations with a learned potential, and not DFT (73 atoms): 1 s on one shared H100.", "r²SCAN+rVV10 rough relaxation of a proposed saddle across its mode in the DFT code, with the learned potential PET-MAD choosing the steps, 6 runs (73 atoms): 173 to 306 s each on 16 vCPUs (AMD EPYC 9755, AMD EPYC 9845, Intel Xeon 6975P-C).", "r²SCAN+rVV10 rough relaxation of a proposed minimum in the DFT code, with the learned potential PET-MAD choosing the steps, 5 runs (73 atoms): 186 to 388 s each on 16 vCPUs (AMD EPYC 9755).", "rev-vdW-DF2 single points on 5 structures in the DFT code, with a search for lower electronic states (73 atoms): 2,273 s on 16 vCPUs (AMD EPYC 9755).", "RPBE single points on 5 structures in the DFT code, with a search for lower electronic states (73 atoms): 2,378 s on 16 vCPUs (AMD EPYC 9755)."]}